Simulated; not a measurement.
{"formula": "Co2NiInC", "space_group": "P4/mmm", "property": "electric field gradients and quadrupole couplings", "method": {"name": "r²SCAN", "program": "our DFT code", "known_error": "In our tests on 74 crystals, none a known magnet or with a U, 83 quadrupole couplings lay typically 10% from the measured ones, but small ones can be far off, and in four salts with nearly degenerate d orbitals Fe's Mössbauer splittings were mostly 1.6 to 3 times too large."}, "notes": ["The gradients are for atoms at rest. Vzz is the tensor's principal value of largest size. A coupling is the size of eQVzz/h, for the isotope's tabulated quadrupole moment Q (Stone, IAEA, INDC(NDS)-0833, 2021).", "Spin–orbit coupling is left out, which can move the gradients at and beside In. In our tests it moved some heavy elements' by next to nothing, and Bi's in Bi₂Se₃ by over half.", "The gradient at Ni is less sure than the known error says. In our repeats of gradients over 0.3 × 10²¹ V/m² that passed our other checks, our DFT code's and VASP's sizes differed by over a quarter at 17 of 48 sites of Ni and 12 of 44 of Ir, against 4% of all others.", "The gradients are those of the magnetic state, whose order, uneven filling of the orbitals or slight distortion can give a site a gradient or an asymmetry that the structure's symmetry forbids. Where it makes a site's atoms differ, the largest is given. An NQR line leaves out the hyperfine field of that order, which would split it.", "The remaining notes are on the crystal's structure and ground state.", "r²SCAN puts the magnetic metals Cr, Fe and Co too low in energy beside many of their compounds, so one that has been made can seem unstable, most of all where that element is among its competing phases.", "r²SCAN can give a metal moments that are too large, or that the real one lacks, and can choose the wrong order."], "caution": "Some of these results are doubtful; see the notes after them.", "values": {"sites": {"Co": {"Vzz_1e21_V_per_m2": -2.19, "asymmetry": 0.5, "isotope": "59Co", "quadrupole_coupling_size_MHz": 22.2, "highest_NQR_line_MHz": 4.64}, "Ni": {"Vzz_1e21_V_per_m2": 1.62, "asymmetry": 0.0, "isotope": "61Ni", "quadrupole_coupling_size_MHz": 6.33, "highest_NQR_line_MHz": 3.16}, "In": {"Vzz_1e21_V_per_m2": -2.75, "asymmetry": 0.0, "Vzz_axis": "along c", "isotope": "115In", "quadrupole_coupling_size_MHz": 51.3, "highest_NQR_line_MHz": 8.55}, "C": {"Vzz_1e21_V_per_m2": 0.33, "asymmetry": 0.0}}}, "structure": {"cell": {"a": 3.825, "c": 3.849}, "sites": [["Co", "2e", 0, 0.5, 0.5], ["Ni", "1a", 0, 0, 0], ["In", "1c", 0.5, 0.5, 0], ["C", "1b", 0, 0, 0.5]], "relaxed_in": "r²SCAN", "starting_structure": "a calculated one from the Alexandria database"}, "ground_state": {"method": "r²SCAN", "program": "our DFT code", "energy_above_hull_meV_per_atom": 147, "magnetic_order": "antiferromagnetic"}, "notes_on_the_results": {"notes": ["By Löwdin's projections, In's p orbital along the axis of Vzz holds 0.84 electrons, and the two across it 0.81 each on average. These counts move charge from anions to cations, so they compare only between sites with like neighbours, and to about 0.03 electron. In our tests an imbalance of under 0.2 electron followed the gradient poorly.", "At Co, Ni and C, a coarser mesh of k-points may change the gradient by up to a quarter, or by 0.04 × 10²¹ V/m² where it is small."]}, "run_times": {"this_property": ["Our DFT code, r²SCAN single point with electric field gradients, 2 runs (5 atoms, spin-polarised): 33 s (3,168 k-points) and 81 s (6,750 k-points) on 16 vCPUs (AMD EPYC).", "Our DFT code, r²SCAN single point (5 atoms, 1,458 k-points, spin-polarised): 85 s on 4 vCPUs (AMD EPYC).", "Together these used 36 vCPU-minutes."]}}